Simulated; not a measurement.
{"material": "amorphous Al₅₉Si₃₃Sr₈ oxide", "nominal_atomic_percent": {"Al": 22.48, "O": 61.9, "Si": 12.57, "Sr": 3.05}, "how_its_cells_were_made": "The learned potential PET-MAD-S 1.6 cooled 6 melts of about 98 atoms (starting temperature 3800 to 4100 K) at 84 to 91 K/ps, with its pressure corrected to DFT's, to 45% of their starting temperature, and then to 300 K in a few ps. VASP, in r²SCAN+rVV10 without spin, then relaxed each glass's atoms and volume at 0 K. Springs kept the hot anions from pairing. So fast a quench leaves more disorder than a real glass has, and the composition may really crystallise or unmix.", "cell": "Number 6 of 6. One cell's values scatter about the glass's.", "atoms_in_the_cell": {"Al": 22, "O": 60, "Si": 12, "Sr": 3}, "structure": {"method": "A learned potential's quench, last relaxed in r²SCAN+rVV10 by our DFT code.", "cubic_cell_side_angstrom": 10.631, "positions_angstrom": {"Al": [[7.87, 3.42, 0.73], [6.69, 9.5, 3.7], [3.73, 5.99, 5.07], [5.01, 8.4, 7.53], [9.33, 8.74, 4.62], [3.49, 5.72, 8.09], [3.54, 0.51, 8.86], [4.84, 4.47, 1.01], [8.46, 8.35, 7.76], [3.61, 8.75, 4.67], [0.51, 10.35, 8.94], [4.2, 7.55, 10.42], [10.33, 2.77, 10.07], [8.43, 0.79, 10.26], [8.77, 0.89, 2.92], [1.08, 10.24, 3.23], [1.09, 6.77, 6.64], [0.76, 5.39, 9.4], [1.14, 1.85, 1.68], [5.08, 1.9, 0.55], [10.46, 7.76, 9.6], [6.15, 10.24, 9.01]], "O": [[5.02, 0.81, 9.86], [10.2, 3.11, 1.39], [8.58, 4.95, 0.13], [9.12, 2.4, 3.87], [2.49, 4.76, 9.26], [4.81, 4.71, 7.7], [2.1, 2.75, 2.83], [7.92, 4.01, 2.41], [3.83, 3.18, 0.18], [0.79, 6.78, 8.34], [8.45, 9.88, 3.59], [9.9, 9.16, 8.42], [2.87, 8.31, 0.54], [4.09, 7.28, 8.64], [5.49, 8.73, 10.26], [7.6, 9.87, 10.34], [9.98, 7.3, 3.83], [2.37, 10.15, 4.68], [6.82, 6.31, 6.9], [8.11, 1.45, 1.27], [5.49, 5.63, 4.83], [2.19, 10.39, 9.64], [9.16, 2.21, 7.06], [8.1, 5.58, 4.8], [1.54, 8.37, 6.28], [6.15, 3.33, 0.51], [2.07, 0.3, 1.55], [4.25, 2.03, 4.34], [7.5, 7.31, 0.66], [8.99, 8.07, 6.17], [1.1, 0.25, 7.17], [10.27, 4.78, 3.49], [10.62, 5.63, 5.87], [2.65, 5.92, 6.59], [0.33, 6.4, 0.1], [6.9, 7.98, 4.59], [6.58, 5.71, 9.35], [10.17, 0.98, 9.8], [6.75, 8.87, 7.91], [6.63, 0.9, 3.83], [2.99, 4.4, 4.63], [0.01, 9.95, 4.8], [2.96, 2.18, 8.47], [1.43, 2.62, 10.63], [4.74, 1.07, 1.98], [1.15, 8.84, 2.25], [3.1, 7.23, 3.96], [4.4, 6.04, 0.59], [4.46, 7.93, 5.98], [8.5, 2.71, 9.74], [7.35, 0.98, 8.61], [4.85, 9.9, 4.05], [4.57, 10.08, 7.91], [10.56, 0.79, 2.57], [6.37, 9.21, 2.05], [4.59, 3.94, 2.64], [8.8, 7.07, 9.07], [7.1, 3.66, 7.62], [0.39, 9.17, 10.51], [0.09, 3.91, 8.81]], "Si": [[8.03, 2.41, 8.11], [5.03, 0.84, 3.52], [6.34, 5.08, 7.88], [1.77, 9.47, 0.76], [1.21, 9.88, 5.91], [3.42, 3.29, 3.57], [9.69, 5.91, 4.57], [9.43, 3.58, 2.8], [2.67, 3.15, 9.7], [6.78, 6.52, 5.24], [7.9, 6.22, 10.15], [6.79, 8.76, 0.62]], "Sr": [[0.59, 3.04, 6.46], [6.69, 3.38, 4.47], [1.48, 6.54, 2.25]]}}, "density": {"method": "The volume that VASP's r²SCAN+rVV10 gave after the learned potential's quench.", "known_error": "It was 4% from the measured density (root mean square) in 45 oxide glasses and dense films.", "g_per_cm3": 2.98}, "thermal_conductivity": {"method": "Calculated by the harmonic theory of Allen and Feldman, in r²SCAN+rVV10 without spin, by our plane-wave PAW DFT code. That relaxed the cell's atoms again at its volume, to 0.003 eV/Å, and found its force constants by perturbation theory, at 500 eV and Γ. They were interpolated to 4×4×4 wavevectors, with the long-ranged forces of the Born charges. A mode's diffusivity sums its couplings to the others by the heat flux, and we gave that sum's delta function a Gaussian's standard deviation of 1.5 meV, which is four spacings of the lower half of the modes. The modes have Bose–Einstein statistics, and the structure is frozen at every temperature. Anharmonicity, the long free paths of sound waves, any electrons' heat and a film's interfaces are left out.", "known_error": "It usually reads low, and it failed its check on films. For about 55 bulk oxide glasses at room temperature, it gave a median 0.8 of the measured value, and 0.65 to 1.1 for eight in ten. About a quarter of those were measured as diffusivities, which we multiplied by our own heat capacities. For 19 oxide and nitride films the median was 0.8 too, but that range was 0.5 to 1.6, and it predicted the changes between one laboratory's films no better than assuming none. In–Zn and In–Ga–Zn oxides read 0.45 to 0.75, and no oxide of Hf or Zr could be checked. Other temperatures are nearly unchecked, and the cold values can be much lower still, as Si₃N₄'s was at 100 K.", "cautions": ["Some of these results are doubtful; see the notes after them."], "at_300_k_w_per_m_k": 1.14, "along_x_y_and_z_at_300_k_w_per_m_k": [1.23, 1.32, 0.881], "by_temperature_w_per_m_k": {"100 K": 0.513, "150 K": 0.749, "200 K": 0.923, "250 K": 1.05, "300 K": 1.14, "400 K": 1.26, "500 K": 1.33, "600 K": 1.38}, "notes_on_the_results": {"cautions": ["In this cell, some interpolated modes away from Γ are imaginary, and are left out.", "In this cell, halving or doubling the Gaussian changes the value at 300 K by 13%.", "In this cell, halving or doubling the Gaussian changes the value at 100 K by 29%."]}}, "dielectric_response": {"method": "Perturbation theory in r²SCAN+rVV10 by our DFT code, on a shifted 2×2×2 mesh, with the ions' part from the harmonic modes at Γ. One soft mode can dominate that part in a cell.", "known_error": "These weren't themselves checked against measurements. In 356 oxide cells both constants were a median 2% above those of a method in VASP, whose static constant erred by about 25% against measured oxides. That one was 1.6 to 1.8 times too high for five of nine films with much La or Zr, and only 0.4 to 0.6 of the four highest measured constants, those of Nb₂O₅, SrTa₂O₆, LaLuO₃ and a bismuth borate.", "electronic_dielectric_constant": 2.6, "static_dielectric_constant": 8.34, "mean_born_charges_e": {"Al": 2.73, "O": -1.76, "Si": 3.15, "Sr": 2.49}}, "run_times": ["r²SCAN+rVV10 relaxation, perturbation theory with a field and Allen–Feldman sums in our DFT code (97 atoms): 288 s on 16 vCPUs (AMD EPYC)."]}